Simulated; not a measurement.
{"formula": "CuCo4GaSe8", "space_group": "F-43m", "property": "spin–orbit splittings at the band edges", "method": {"name": "r²SCAN with spin–orbit coupling", "program": "dft", "known_error": "In our tests on 11 semiconductors with no atom heavier than tellurium, r²SCAN's split-off energies were typically 5% under the measured ones (in Carrier and Wei, arXiv:cond-mat/0403409), while its gaps are usually too narrow, and its spin splittings have had only one test against measurement (Sakano et al., arXiv:1205.3005)."}, "notes": ["The bands, and so the gap, were made self-consistent with spin–orbit coupling, with no atom moved.", "Coordinates of k are in the reciprocal axes of the conventional cell.", "The remaining notes are on the crystal's structure and ground state.", "r²SCAN puts Cu's and Ag's filled d levels too high, so such a compound's gap is typically 0.6 to 1.1 eV too narrow, and can close."], "values": {"r²SCAN_gap_without_the_coupling_eV": 0.42, "r²SCAN_gap_with_the_coupling_eV": 0.29, "valence_top_at": "Γ", "conduction_bottom_at": "near k = (0.92, 0, 0)", "valence_split_off_energy_eV": 0.39, "valence_spin_splitting_meV": 0, "conduction_spin_splitting_meV": 0}, "structure": {"cell": {"a": 10.076}, "sites": [["Cu", "4a", 0, 0, 0], ["Co", "16e", 0.6278, 0.6278, 0.6278], ["Ga", "4c", 0.25, 0.25, 0.25], ["Se", "16e", 0.3888, 0.3888, 0.3888], ["Se", "16e", 0.8617, 0.8617, 0.8617]], "relaxed_in": "r²SCAN", "starting_structure": "a guess, made by putting other elements into another crystal's structure, and relaxing or resizing it with learned potentials"}, "ground_state": {"method": "r²SCAN", "program": "dft", "energy_above_hull_meV_per_atom": 8, "magnetic_order": "none"}, "notes_on_the_results": {"notes": ["Without the coupling, the valence edge at Γ is a threefold level. With it, the edge there is fourfold, counting spins, and a twofold level lies 390 meV lower, which is the split-off energy.", "Without the coupling, the conduction edge isn't a threefold level that lies clear of the other bands, so it gets no split-off energy.", "Spins at the valence edge: the band's two branches lie within 1 meV of each other. At Γ the level is fourfold, or nearly, so no one linear coefficient describes it.", "Spins at the conduction edge: the band's two branches lie within 1 meV of each other. The edge lies 0.052 Å⁻¹ from X, where time reversal makes them meet, and 3.6 meV lower than the band there. That is more than the splitting, so the edge has been moved by something else, and no linear coefficient describes it."]}, "run_times": {"this_property": ["r²SCAN+SOC single point with band energies (14 atoms, 4×4×4 k-mesh, with a search for the band edges over many further k-points): 53 s on 16 vCPUs (AMD EPYC)."]}}